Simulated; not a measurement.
{"formula": "MgBr2", "space_group": "P-3m1", "property": "relaxed structure and ground state", "method": {"name": "MS2", "program": "VASP 6.6.1", "in_general": "The crystal is relaxed with density functional theory in VASP, a plane-wave PAW code, using MS2, a meta-GGA functional, with spin. DFT starts from a learned potential's guess (PET-MAD or PET-OMat) where that lies near the starting structure, and from the starting structure too where the guess goes far. A few collinear magnetic orders are tried wherever a moment survives, and the relaxation keeps the starting symmetry unless such an order lowers it. All this is at 0 K, for perfectly ordered crystals, without zero-point energy, spin–orbit coupling, a Hubbard U or long-range dispersion forces. VASP gives the energies, forces and stresses, and our own optimiser moves the atoms and the cell, with the stress corrected for the finite cutoff. In our tests, runs on one structure settled in states up to 0.17 eV per atom apart, and volumes were up to 8% too small."}, "structure": {"cell": {"a": 3.836, "c": 6.7}, "sites": [["Mg", "1a", 0, 0, 0], ["Br", "2d", "1/3", "2/3", 0.2222]], "relaxed_in": "MS2", "starting_structure": "a calculated one from the Materials Project", "before_relaxation": {"space_group": "P-3m1", "cell": {"a": 3.857, "c": 6.402}, "sites": [["Mg", "1a", 0, 0, 0], ["Br", "2d", "1/3", "2/3", 0.2335]]}}, "values": {"volume_Å3_per_atom": 28.46, "density_g_per_cm3": 3.58, "formation_energy_eV_per_atom": -1.592, "band_gap_eV": 5.41, "least_direct_gap_eV": 5.41, "magnetic_order": "none"}, "measured": ["Measured at an unlisted temperature: a = 3.810 Å and c = 6.260 Å (Wyckoff, Crystal Structures, volume 1, 1963; COD 9009107). The relaxed volume is 8.5% larger. Only the cell is compared, since that entry's coordinates are uncertain."], "notes_on_the_results": {"notes": ["Relaxed MgBr₂: space group P-3m1, 3 atoms in the primitive cell, 28.46 Å³ per atom, 3.58 g/cm³", "Neighbours: Mg has 6 Br at 2.67 Å [MgBr₆ octahedron]. Br has 3 Mg at 2.67 Å. The shortest Mg–Mg distance is 3.84 Å.", "The strongest bonds, judged by their lengths, form layers, and the shortest contact between those is Br–Br at 4.33 Å.", "Formation energy: −1.592 eV per atom, from hcp Mg (space group P6_3/mmc) and solid Br₂ (space group Cmce).", "Magnetism: no moments survive from a start with parallel spins.", "Band gap (MS2): 5.41 eV, direct, at Γ."]}, "run_times": {"this_calculation": ["VASP, MS2 single point (3 atoms, 75 k-points, spin-polarised, light settings): 23 s on 4 vCPUs (Intel Xeon).", "The learned potential PET-OMat, finite-difference Hessian to precondition DFT's relaxation, 2 runs (3 atoms): 11 s each on 4 vCPUs (AMD EPYC).", "VASP, MS2 relaxation, 2 runs (3 atoms): 74 s (75 k-points, 4 steps) and 90 s (288 k-points, 3 steps) on 4 vCPUs.", "VASP, MS2 single point with band energies (3 atoms, 144 k-points, bands at 114 k-points): 1.8 min on 4 vCPUs (AMD EPYC).", "Together these used 21 vCPU-minutes."]}}